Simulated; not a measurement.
{"formula": "LaAuSnTe3", "space_group": "P2_1/m", "property": "refractive index and optical absorption", "method": {"name": "r²SCAN+rVV10 by independent particles, moved to HSE06's gap, without excitons, local fields, phonons or spin–orbit coupling", "program": "dft", "known_error": "In our tests on 54 crystals with direct gaps over 1.2 eV, it missed the refractive index measured below the gap by 3% on average, while Abbe numbers were about a quarter too high, and absorption near the edge was often only half the measured."}, "notes": ["If p, d or f levels of Au and Te form a band edge, spin–orbit coupling mixes them, which can brighten a weak or forbidden transition, though not one that parity forbids, and can shrink the spread between polarisations. r²SCAN+rVV10 misplaces the f levels of La, so the transitions from or to them are unreliable.", "The remaining notes are on the crystal's structure and ground state.", "Without spin–orbit coupling, a narrow gap in r²SCAN+rVV10 of a compound of Sb, Te, Hg or Tl can be too wide as well as too narrow."], "caution": "Some of these results are doubtful; see the notes after them.", "values": {"refractive_index_at_long_wavelengths": 3.71, "electronic_permittivity": 13.8, "refractive_index_at_589_nm": 4.74, "refractive_index_at_589_nm_by_polarisation": {"at 35° from a": 4.59, "along b": 4.65, "at 24° from c": 4.98}, "birefringence_at_long_wavelengths": 0.224, "birefringence_at_589_nm": 0.385, "abbe_number": null, "onset_of_direct_absorption_at_1_per_μm_eV": 1.3, "onset_above_band_gap_eV": 0.46, "onset_of_direct_absorption_at_10_per_μm_eV": 1.92, "direct_absorption_at_589_nm_per_μm": 19, "efficiency_of_an_ideal_solar_cell_0.5_μm_thick_by_direct_absorption_percent": 18.4}, "structure": {"cell": {"a": 8.996, "b": 4.339, "c": 9.741, "beta": 100.43}, "sites": [["La", "2e", 0.1671, 0.25, 0.2524], ["Au", "2e", 0.0772, 0.25, 0.5771], ["Sn", "2e", 0.6574, 0.25, 0.1518], ["Te", "2e", 0.0938, 0.25, 0.87], ["Te", "2e", 0.5923, 0.25, 0.8351], ["Te", "2e", 0.7438, 0.25, 0.491]], "relaxed_in": "r²SCAN+rVV10", "starting_structure": "a calculated one from the Alexandria database"}, "ground_state": {"method": "r²SCAN+rVV10", "program": "dft", "energy_above_hull_meV_per_atom": 86, "magnetic_order": "none"}, "notes_on_the_results": {"notes": ["Every transition is moved up by 0.30 eV, which makes the least direct gap 1.21 eV, as in HSE06. The band gap in HSE06 is 0.85 eV, and without phonons nothing is absorbed between the two.", "The transition across r²SCAN+rVV10's least direct gap, at Γ, is weak: its Kane energy 2|p|²/m is 0.81 eV, as a mean over polarisations. The first transition at that point whose mean Kane energy is 1 eV or more lies 0.37 eV higher.", "Some polarisation reaches 1 per μm at 1.23 eV, and at 1.57 eV all of them do, a spread of 0.34 eV. The first polarisation lies along b and the last at 7° from a, 90° apart.", "Up to 8 eV, the mean ε₂, smoothed by 0.1 eV, has a peak of 21 at 3.2 eV.", "Light of 589 nm lies above the direct gap, so the index there is the real part of a complex one, which we haven't tested and which can change fast with the wavelength. The mean index rises by 0.1308 from 656 to 486 nm, for an Abbe number of 28.7, which doesn't count, since the crystal absorbs at or near those wavelengths.", "Sunlight (AM1.5G) offers 52.4 mA/cm² above the band gap of 0.85 eV, of which a film 500 nm thick on a mirror, with no reflection at its front, absorbs 36.3 by direct transitions. With only the radiative loss of a perfect absorber with that gap, a film's efficiency would be 18.4%. With so indirect a gap a real film also absorbs with a phonon's help, as silicon does, and could be far more efficient.", "Spin–orbit coupling, which is left out, narrows the least direct gap by 0.06 eV, and may move the onsets by as much.", "The onsets share the error of HSE06's gap. In our tests on 27 semiconductors to which it gave under 1 eV, HSE06 missed the measured gap by 0.2 eV on average."]}, "run_times": {"this_property": ["HSE06 single point with band energies (12 atoms, 48 k-points, bands at 5 k-points): 38 s on 32 vCPUs (AMD EPYC).", "r²SCAN+rVV10 single point with independent-particle optics (12 atoms, 90 k-points, 45-point k-mesh for the optics, 182 bands, k·p interpolation between the k-points): 41 s on 16 vCPUs (AMD EPYC).", "r²SCAN+rVV10 single point with independent-particle optics (12 atoms, 90 k-points, 1 k-point for the optics, 44 empty bands): 23 s on 16 vCPUs (AMD EPYC).", "Together these used 37 vCPU-minutes."]}}